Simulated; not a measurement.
{"formula": "EuMg2Sb2", "space_group": "P-3m1", "property": "dielectric response", "method": {"name": "PBEsol+U (U = 8.8 eV on Eu) perturbation theory, at 0 K, in its magnetic order", "program": "dft", "known_error": "In our tests of PBEsol on magnetic insulators, nearly all with a U, the electronic permittivity was typically 17% above the measured one (17 crystals, whose mean errors ran from 5 to 40%), and the static one typically 15% off, mostly too high, and at worst by about 43% (19, many measured at room temperature)."}, "notes": ["The indices and the reflectance, at normal incidence, hold well below the gap and above the vibrations, and the polarisability is by Clausius and Mossotti's relation. A single permittivity is a mean over directions, and the single index and the reflectance follow from the mean electronic permittivity. The principal indices are listed lowest first, and the birefringence is their spread.", "Tensors have x along a and y in the plane of a and b, and a Born tensor is that of the atom at its site's listed position, with a row for each direction of the field.", "The listed frequencies are harmonic, at Γ and transverse, with each degenerate set given once. Stability away from Γ wasn't calculated.", "The remaining notes are on the crystal's structure and ground state.", "r²SCAN can make the volume of a compound of divalent Eu 5% too small.", "r²SCAN puts europium's filled 4f states too high, so the real gap may be much wider than r²SCAN's.", "With spin–orbit coupling a gap in r²SCAN+rVV10 is usually too narrow, so it needn't be nearer the real one than the gap without.", "r²SCAN+rVV10 can choose the wrong magnetic order, or give one to a crystal that really has none."], "caution": "Some of these results are doubtful; see the notes after them.", "structure": {"cell": {"a": 4.684, "c": 7.655}, "sites": [["Eu", "1a", 0, 0, 0], ["Mg", "2d", "1/3", "2/3", 0.3695], ["Sb", "2d", "1/3", "2/3", 0.7487]], "relaxed_in": "r²SCAN+rVV10", "starting_structure": "a measured one from the Crystallography Open Database"}, "values": {"static_permittivity": 17.4, "electronic_permittivity": 11.3, "ionic_permittivity": 6.05, "refractive_index": 3.37, "principal_refractive_indices": [3.362, 3.362, 3.38], "birefringence": 0.018, "reflectance_below_the_gap": 0.294, "electronic_polarisability_Å3_per_formula_unit": 26.8, "static_permittivity_tensor": [[16.8, 0, 0], [0, 16.8, 0], [0, 0, 18.5]], "electronic_permittivity_tensor": [[11.3, 0, 0], [0, 11.3, 0], [0, 0, 11.4]], "born_charges_e": [{"site": "Eu", "mean": 2.56, "tensor": [[2.53, 0, 0], [0, 2.53, 0], [0, 0, 2.63]]}, {"site": "Mg", "mean": 1.84, "tensor": [[1.82, 0, 0], [0, 1.82, 0], [0, 0, 1.88]]}, {"site": "Sb", "mean": -3.12, "tensor": [[-3.08, 0, 0], [0, -3.08, 0], [0, 0, -3.19]]}], "infrared_active_frequencies_cm-1": [87, 104, 219, 230], "permittivity_that_each_adds": [1.72, 1.63, 1.95, 0.75], "other_optical_frequencies_cm-1": [77, 118, 213, 235], "highest_polar_longitudinal_frequency_cm-1": 253}, "ground_state": {"method": "r²SCAN+rVV10", "program": "dft", "energy_above_hull_meV_per_atom": 0, "magnetic_order": "antiferromagnetic", "kind_of_order_is_decided_in_this_method": false}, "notes_on_the_results": {"notes": ["In r²SCAN+rVV10 the gap is under 0.3 eV, so the crystal was relaxed again in PBEsol+U, with a U of 8.8 eV on Eu. These results are for that crystal, and the structure that is given is the one from which it began. The new cell is 0.3% smaller, and its gap on the k-mesh is 0.55 eV.", "The k-mesh may be coarse for the vibrations. It wasn't refined further, since a small error in their forces would change the static permittivity by under 4%.", "The least direct gap is only 1.38 eV in PBEsol+U, whose gaps are usually too narrow, so the electronic permittivity and the figures that grow with it may be too large. In our tests r²SCAN's ε∞ was 7% above measurement in GaAs, but 29% in Cu₂O, whose band edge has d states.", "Of the 6.05 that the ions add to the mean permittivity, 1.95 comes from the vibration at 219 cm⁻¹ (kinetic energy 83% Mg and 17% Sb), 1.72 from that at 87 cm⁻¹ (66% Eu and 28% Sb) and 1.63 from that at 104 cm⁻¹ (63% Eu and 37% Sb). The polar vibrations' mean frequency, weighted by what each adds and taken over inverse squares, is 118 cm⁻¹.", "The lowest optical vibration's kinetic energy is 88% Sb and 12% Mg, and the highest one's 88% Mg and 12% Sb.", "Spin–orbit coupling closes the gap in r²SCAN+rVV10, so these values, which leave it out, may be far off.", "With so narrow a gap the electronic permittivity can be far off.", "The structure's symmetry forbids piezoelectricity.", "The remaining notes are on the crystal's structure and ground state.", "The magnetic order is undecided, since the lowest states are too close to rank with confidence."]}, "run_times": {"this_property": ["PBEsol+U single point, 3 runs (10 atoms, spin-polarised): from 7 s (36 k-points) to 17 s (256 k-points) on 4 vCPUs (AMD EPYC), summing to 36 s.", "PBEsol+U relaxation (10 atoms, 72 k-points, spin-polarised, 4 steps): 16 s on 4 vCPUs (AMD EPYC).", "PBEsol+U single point with band energies (10 atoms, 192 k-points, bands at 69 k-points, spin-polarised): 12 s on 16 vCPUs (AMD EPYC).", "PBEsol+U single point with band energies (10 atoms, 192 k-points, bands at 11 k-points, spin-polarised): 14 s on 4 vCPUs (AMD EPYC).", "PBEsol+U DFPT Γ-point phonons, permittivity and Born charges with their ground state (10 atoms, 98 k-points, 243-point k-mesh for the density and further k-points of its own for the field's response, spin-polarised): 2.0 min on 16 vCPUs (AMD EPYC).", "Together these used 39 vCPU-minutes."]}}